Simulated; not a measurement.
{"subject": "Segregation of Cl to the coincidence interface of Cu(111) with W(110)", "series": ["Guests at the coincidence interface of Cu(111) with W(110), in which the guest changes", "Cl at the interfaces of Cu (fcc), in which the other material or the faces that meet changes"], "method": "Plane-wave PAW r²SCAN, at a cutoff of 450 eV, with no spin–orbit coupling, zero-point energy or entropy. The periodic cell has 184 sites and one guest for every 1.11 nm² of the interface, 8.8 Å from its images. Its size is fixed, and its second interface, whose atoms are held, is 12.6 Å away across the Cu. The learned potential PET-MAD proposed forms at the interface from 68 starts. r²SCAN relaxed 8 of those forms, mostly the likeliest to be lowest. The perfect crystal, in a cell of 108 sites, was searched likewise. The starts had the guest both on sites and in holes, and an atom that it replaces goes to the perfect crystal. A guest beside a vacancy wasn't tried, and a large one may lie lower there. Nor was it tried on the sites of the W or inside that, where it may lie lower. Relaxations ran to 0.015 eV/Å, looser than the program's default, on 3 k-points with a Gaussian smearing of 0.25 eV. Each energy is a single point on 24 k-points, at a smearing of 0.15 eV, with a search for lower electronic states, extrapolated to no smearing. In those the program solves a few k-points and interpolates to the rest, which isn't its default, and the search's trials take a coarser mesh. The other cells' meshes are about as dense. The other methods are such single points on r²SCAN's lowest structures, scaled to their own volume of Cu: PBEsol (390 eV, lengths × 0.9964) and RPBE (390 eV, lengths × 1.0269). Neighbours are an element's atoms up to 1.25 times as far as its nearest. A segregation energy is a form's energy less that of the guest's lowest form in the perfect crystal, so a negative one means that the interface binds it. Whether the guest would dissolve or precipitate isn't tested.", "known_errors": "In our tests on 6 cases at interfaces, twice the area moved the lowest segregation energy by 0.04 eV on average (8% of the mean size, and at most 0.11 eV), and the change in the work of separation by 0.07 eV on average (8% of the mean size, and at most 0.18 eV). Harder searches on other potentials found a form over 0.05 eV lower, in the bulk or at the interface, in none of 20 random cases, and on the faces in 4 of 20. None of those tests had a compound wire or SiO2. ", "lab_check": "Too few measurements could be compared to pass or fail our segregation energies at interfaces. Against the only one, a loosely measured enthalpy at Al's interface with Al₂O₃, r²SCAN bound the guest too weakly, by 57% of the measured size.", "clean_interface": {"method": "r²SCAN", "surface_cells_of_wire_and_partner": [10, 8], "angle_between_their_shortest_lattice_vectors_deg": 5.3, "wire_strain_percent": 0, "partner_principal_strains_percent": [-0.3, -2.3], "wire_thickness_A": 12.6, "partner_thickness_A": 9.0, "wire_atoms_in_a_full_layer": 20, "wire_atoms_added_at_the_interface": 0, "wires_outer_layers": [{"atoms": 20, "spacing_from_the_partners_first_layer_A": 2.25}], "pairs_across_the_interface": {"Cu-W": {"shortest_A": 2.62, "within_3.53_A": {"pairs_per_nm2": 57.8, "mean_A": 2.87}}}, "work_of_separation_J_m2": 3.78, "work_of_parting_one_layer_within_the_wire_J_m2": 3.18, "found_by": "learned potentials' searches over translations and the number of the wire's atoms, with the lowest forms relaxed in r²SCAN. The orientation and termination were chosen, and the interface was kept sharp."}, "in_the_perfect_crystal": [{"form": "in place of Cu", "r²SCAN": {"site_without_the_guest": {"neighbours": "12 Cu at a mean 2.53 Å", "Voronoi_volume_A3": 11.4}, "guest_to_neighbours_A": {"Cu": [2.61, 2.61, 2.61, 2.61, 2.61, 2.61, 2.61, 2.61, 2.61, 2.61, 2.61, 2.62]}, "guest_Voronoi_volume_A3": 12.6, "largest_move_of_the_host_A": 0.09, "guest_Bader_charge_e": -0.61}}], "at_the_interface": [{"form": "in place of Cu, 1.2 Å from the plane", "such_places_per_nm2": 3.61, "r²SCAN": {"site_without_the_guest": {"neighbours": "9 Cu at a mean 2.52 Å and 2 W at a mean 2.65 Å", "Voronoi_volume_A3": 12.1}, "guest_to_neighbours_A": {"Cu": [2.42, 2.44, 2.6, 2.66, 2.77, 2.78, 2.79, 2.81, 2.84], "W": [2.47, 2.48]}, "guest_Voronoi_volume_A3": 13.2, "largest_move_of_the_host_A": 0.15, "guest_Bader_charge_e": -0.68, "segregation_energy_eV": -0.2}}, {"form": "in place of Cu, 3.1 Å from the plane", "such_places_per_nm2": 3.61, "r²SCAN": {"site_without_the_guest": {"neighbours": "12 Cu at a mean 2.54 Å", "Voronoi_volume_A3": 11.6}, "guest_to_neighbours_A": {"Cu": [2.49, 2.52, 2.53, 2.53, 2.61, 2.66, 2.68, 2.69, 2.69, 2.69, 2.74, 2.8]}, "guest_Voronoi_volume_A3": 12.8, "largest_move_of_the_host_A": 0.17, "guest_Bader_charge_e": -0.6, "segregation_energy_eV": -0.17}}, {"form": "in place of Cu, 3.2 Å from the plane", "such_places_per_nm2": 3.61, "r²SCAN": {"site_without_the_guest": {"neighbours": "12 Cu at a mean 2.54 Å", "Voronoi_volume_A3": 11.5}, "guest_to_neighbours_A": {"Cu": [2.46, 2.54, 2.55, 2.56, 2.56, 2.6, 2.62, 2.67, 2.72, 2.74, 2.76, 2.77]}, "guest_Voronoi_volume_A3": 12.7, "largest_move_of_the_host_A": 0.21, "guest_Bader_charge_e": -0.6, "segregation_energy_eV": -0.12}}, {"form": "in place of Cu, 3.2 Å from the plane (the tightest site)", "such_places_per_nm2": 3.61, "r²SCAN": {"site_without_the_guest": {"neighbours": "12 Cu at a mean 2.53 Å", "Voronoi_volume_A3": 11.4}, "guest_to_neighbours_A": {"Cu": [2.48, 2.51, 2.55, 2.6, 2.6, 2.61, 2.64, 2.64, 2.66, 2.69, 2.7, 2.72]}, "guest_Voronoi_volume_A3": 12.6, "largest_move_of_the_host_A": 0.14, "guest_Bader_charge_e": -0.61, "segregation_energy_eV": -0.05}}, {"form": "in place of Cu, 3.2 Å from the plane", "such_places_per_nm2": 3.61, "r²SCAN": {"site_without_the_guest": {"neighbours": "12 Cu at a mean 2.53 Å", "Voronoi_volume_A3": 11.4}, "guest_to_neighbours_A": {"Cu": [2.46, 2.52, 2.52, 2.56, 2.61, 2.61, 2.63, 2.67, 2.68, 2.71, 2.74, 2.79]}, "guest_Voronoi_volume_A3": 12.7, "largest_move_of_the_host_A": 0.2, "guest_Bader_charge_e": -0.61, "segregation_energy_eV": -0.04}}, {"form": "in place of Cu, 3.2 Å from the plane", "such_places_per_nm2": 3.61, "r²SCAN": {"site_without_the_guest": {"neighbours": "12 Cu at a mean 2.53 Å", "Voronoi_volume_A3": 11.4}, "guest_to_neighbours_A": {"Cu": [2.53, 2.54, 2.55, 2.58, 2.58, 2.61, 2.63, 2.63, 2.64, 2.65, 2.69, 2.73]}, "guest_Voronoi_volume_A3": 12.6, "largest_move_of_the_host_A": 0.16, "guest_Bader_charge_e": -0.61, "segregation_energy_eV": -0.02}}, {"form": "in place of Cu, 1.1 Å from the plane (the roomiest site)", "such_places_per_nm2": 3.61, "r²SCAN": {"site_without_the_guest": {"neighbours": "9 Cu at a mean 2.55 Å and 3 W at a mean 2.78 Å", "Voronoi_volume_A3": 12.4}, "guest_off_that_site_A": 0.46, "guest_to_neighbours_A": {"W": [2.38, 2.5, 2.61], "Cu": [2.45, 2.64, 2.68, 2.76, 2.78, 2.79, 2.91]}, "guest_Voronoi_volume_A3": 13.8, "largest_move_of_the_host_A": 0.16, "guest_Bader_charge_e": -0.7, "segregation_energy_eV": -0.02}}], "lowest_form": {"segregation_energy_eV": {"r²SCAN": -0.2, "PBEsol": -0.29, "RPBE": -0.28}, "agreement": "The methods agree on the sign. In r²SCAN, PBEsol and RPBE the interface binds the guest. They span 0.09 eV, or 31% of the largest."}, "cohesion": {"method": "The cell is parted between its two materials by 13 Å of vacuum, with a dipole correction, and relaxed. The change in the work of separation is the guest's energy on the faces less that in its lowest form at the interface (Rice and Wang's measure), so a positive one strengthens it and a negative one embrittles it. This is ideal brittle parting, with no plasticity, and it matters only as far as the guest gathers there. r²SCAN relaxed 6 of the potential's forms on the faces. The two materials stay joined at the cell's second interface.", "lab_check": "This sort missed its lab check, of the sign of a guest's effect on adhesion. With the guest in the lowest form that counted on either face, r²SCAN (in some cases r²SCAN+rVV10) had the right sign in 12 of 13 cases where it lowers a measured adhesion, and in 6 of 11 where it raises one (3 of 11 before we found values on oxides' faces unsound, and stopped counting them). With the guest kept on the wire's face those were 9 of 13 and 9 of 11. Most of the measurements are loose, and a bare face can be far more reactive than a real one.", "doubts": ["Some of these results are doubtful; see the notes after them."], "with_the_guest_on_the_face_of_the_wire": {"form": "added, 1.9 Å beyond the outermost plane of the face of Cu", "r²SCAN": {"guest_to_neighbours_A": {"Cu": [2.36, 2.36, 2.36]}, "largest_move_of_the_host_A": 0.09, "guest_Bader_charge_e": -0.55, "change_in_work_function_eV": 0.07, "segregation_energy_eV": -3.83}, "change_in_work_of_separation_eV_per_guest": {"r²SCAN": -3.63, "PBEsol": -3.31, "RPBE": -3.16}, "at_this_coverage": {"r²SCAN": {"J_m2": -0.53, "percent_of_the_clean_work": -13.9}}, "agreement": "The methods agree on the sign. In r²SCAN, PBEsol and RPBE it lowers the work of this parting, which isn't the easiest. They span 0.47 eV, or 13% of the largest."}, "with_the_guest_on_the_face_of_the_other_material": {"form": "added, 2.0 Å beyond the outermost plane of the face of W", "r²SCAN": {"guest_to_neighbours_A": {"W": [2.48, 2.6, 2.6]}, "largest_move_of_the_host_A": 0.06, "guest_Bader_charge_e": -0.63, "change_in_work_function_eV": -0.14, "segregation_energy_eV": -4.49}, "change_in_work_of_separation_eV_per_guest": {"r²SCAN": -4.29, "PBEsol": -4.09, "RPBE": -3.89}, "at_this_coverage": {"r²SCAN": {"J_m2": -0.62, "percent_of_the_clean_work": -16.4}}, "agreement": "The methods agree on the sign. In r²SCAN, PBEsol and RPBE it lowers the work of separation of the interface. They span 0.40 eV, or 9% of the largest."}, "notes_on_the_results": {"doubts": ["The clean Cu parts more easily within itself, so this isn't where the joint would break, and its own atoms may also gain by staying on the other face."]}}, "structure": {"about": "The lowest form at the interface, relaxed in r²SCAN, in Å, from the guest outwards. The interface is normal to z.", "cell": [[0.0, 8.758, 0.0], [-12.641, 0.0, 0.0], [0.0, 0.73, 21.605]], "atoms": "Cl 0.00 0.00 0.00; Cu -1.22 -2.08 -0.23; Cu 1.30 2.04 -0.26; W -0.79 1.08 2.08; W 0.78 -1.13 2.06; Cu -2.58 0.30 -0.13; Cu 2.64 -0.30 -0.17; Cu -1.28 0.76 -2.33; Cu -1.29 2.46 -0.19; Cu 1.31 0.63 -2.38; Cu 1.36 -2.44 -0.26; Cu 0.04 -1.55 -2.38; W 2.40 1.12 2.09; W -2.39 -1.17 2.11; Cu -2.52 -1.41 -2.25; Cu 0.03 2.87 -2.31; Cu 2.55 -1.59 -2.32; W 0.80 3.27 2.04; W -0.81 -3.33 2.06; Cu -3.78 -1.92 -0.13; Cu 3.83 1.89 -0.18; Cu 0.04 -4.38 -0.25; Cu 2.54 2.79 -2.33; Cu 3.79 0.60 -2.31; Cu -1.25 -3.65 -2.27; Cu -3.80 0.78 -2.25; Cu -2.53 2.96 -2.25; W 0.78 1.07 4.30; W -2.38 3.22 2.08; W -0.79 -1.13 4.30; W 2.37 -3.27 2.04; Cu -3.81 2.46 -0.13; Cu -1.27 -0.76 -4.34; W -3.96 1.03 2.08; Cu 0.01 1.41 -4.37; W 3.96 -1.08 2.05; Cu 3.86 -2.49 -0.18; Cu 1.30 -3.75 -2.34; Cu 1.28 -0.81 -4.40; Cu -2.53 -4.09 -0.13; Cu 2.58 4.08 -0.18; W 2.36 -1.11 4.29; W -2.38 1.05 4.31; Cu -5.07 0.14 -0.20; Cu 5.12 -0.19 -0.23; Cu -2.55 1.46 -4.33; Cu 2.55 1.38 -4.42; Cu 0.01 -2.99 -4.39; W -0.80 3.25 4.30; W 0.78 -3.31 4.29; W 3.96 3.30 2.04; W -3.96 -3.35 2.07; Cu -3.79 -3.61 -2.24; Cu -5.06 -1.45 -2.27; Cu 5.04 -1.56 -2.32; Cu -1.27 3.62 -4.33; Cu -2.53 -2.93 -4.30; Cu -3.80 -0.74 -4.31; Cu 1.28 3.58 -4.39; Cu 3.79 -3.78 -2.31; Cu 3.79 -0.81 -4.40; W 2.36 3.28 4.29; Cu 2.54 -3.00 -4.40; W 3.94 1.09 4.29; W -2.38 -3.34 4.31; W -3.96 -1.14 4.31; W 5.54 1.08 2.04; W -5.54 -1.14 2.05; Cu 5.03 2.81 -2.32; Cu -5.07 2.93 -2.27; Cu -0.01 -0.04 -6.42; Cu 5.10 4.18 -0.23; Cu -5.06 -4.24 -0.20; Cu -6.31 2.16 -0.25; Cu -6.29 -2.22 -0.25; W -3.96 3.24 4.31; W 3.95 -3.29 4.29; W 0.78 -1.11 6.56; W -0.80 1.06 6.57; W -5.53 3.24 2.05; Cu 6.30 0.68 -2.31; W 5.53 -3.30 2.04; Cu -3.80 3.64 -4.30; Cu -5.06 1.44 -4.32; Cu 3.79 3.57 -4.40; Cu 5.05 1.39 -4.38; Cu -2.54 0.00 -6.37; Cu -1.28 2.17 -6.39; Cu -1.28 -2.20 -6.39; Cu 1.25 2.12 -6.45; Cu 2.52 -0.08 -6.47; Cu 1.26 -2.26 -6.45; W 2.36 1.09 6.55; W -2.38 -1.14 6.57; W 5.53 -1.11 4.29; W -5.54 1.06 4.30; Cu -5.06 -2.94 -4.32; Cu 5.05 -2.99 -4.38; W 0.78 3.26 6.55; W -0.80 -3.32 6.57; Cu 6.30 -3.70 -2.30; W 2.36 -3.29 6.55; W -2.38 3.24 6.57; Cu 6.31 -0.77 -4.35; W 5.53 3.26 4.29; W 3.94 -1.10 6.55; Cu -3.80 -2.19 -6.37; Cu -3.80 2.19 -6.38; W -3.96 1.05 6.57; W -5.54 -3.32 4.30; Cu 3.79 2.12 -6.47; Cu -0.02 -4.42 -6.43; Cu 3.79 -2.27 -6.47; Cu -2.54 -4.38 -6.37; Cu -5.06 -0.01 -6.38; Cu 5.05 -0.06 -6.45; Cu 2.52 -4.46 -6.47; W 3.94 3.28 6.55; W -3.96 -3.33 6.57; Cu 6.31 3.61 -4.35; Cu -1.30 0.75 -8.44; Cu -0.04 -1.50 -8.46; Cu 1.24 0.63 -8.50; W 5.52 1.08 6.56; W -5.54 -1.13 6.57; W 0.78 1.08 8.80; W -0.80 -1.14 8.82; Cu -2.55 -1.41 -8.45; Cu -0.04 2.88 -8.47; Cu 2.51 -1.59 -8.54; W 2.36 -1.09 8.77; W -5.54 3.25 6.57; W -2.38 1.03 8.81; W 5.52 -3.30 6.55; Cu -5.06 -4.39 -6.38; Cu 6.32 2.16 -6.41; Cu 6.32 -2.22 -6.41; Cu -1.30 -3.63 -8.44; Cu -3.79 0.78 -8.45; Cu -2.55 2.97 -8.45; Cu 5.05 -4.44 -6.45; Cu 2.51 2.79 -8.54; Cu 3.79 0.60 -8.53; Cu 1.24 -3.75 -8.50; W -0.80 3.24 8.82; W 0.78 -3.30 8.80; W 2.36 3.29 8.77; W 3.94 1.10 8.77; W -2.38 -3.35 8.81; W -3.96 -1.16 8.81; Cu -5.04 -1.44 -8.44; Cu -3.79 -3.60 -8.45; Cu 5.06 -1.56 -8.50; Cu 3.79 -3.78 -8.54; W 3.94 -3.28 8.77; W -3.96 3.22 8.81; Cu -5.04 2.94 -8.44; Cu 5.06 2.83 -8.50; W 5.51 -1.11 8.80; W -5.55 1.05 8.82; Cu -6.30 0.70 -8.46; Cu -0.03 1.40 -10.50; Cu -1.28 -0.62 -10.51; Cu 1.22 -0.96 -10.57; W 5.51 3.27 8.80; Cu -0.03 -2.98 -10.50; W -5.55 -3.33 8.82; Cu 2.50 1.12 -10.63; Cu -2.54 1.67 -10.56; Cu -6.30 -3.68 -8.46; Cu 1.22 3.42 -10.57; Cu -2.54 -2.71 -10.56; Cu -1.28 3.76 -10.51; Cu -3.81 -0.52 -10.56; Cu 3.79 -1.07 -10.63; Cu 2.50 -3.26 -10.63; Cu 3.79 3.31 -10.63; Cu -5.07 1.57 -10.51; Cu 5.07 1.23 -10.57; Cu -3.81 3.86 -10.56; Cu -5.07 -2.81 -10.51; Cu 5.07 -3.15 -10.57; Cu 6.32 -0.79 -10.50; Cu 6.32 3.59 -10.50"}, "run_times": ["relaxations with the learned potential PET-MAD, which propose the guest's sites, 3 runs (108 to 184 atoms): 145 to 601 s each on 16 vCPUs (AMD EPYC, Intel Xeon).", "r²SCAN relaxation, 4 runs (108 to 109 atoms): 95 to 320 s each on 8 vCPUs (AMD EPYC).", "r²SCAN single point, with a search for lower electronic states, in the DFT code, 9 runs (108 to 184 atoms): 354 to 2,962 s each on 16 vCPUs (AMD EPYC, Intel Xeon).", "r²SCAN single point, with a search for lower electronic states, in the DFT code (108 atoms): 31 s on one H200.", "PBEsol stresses of the perfect crystal, for its lattice, in the DFT code (1 atoms): 4 s on 16 vCPUs (AMD EPYC).", "PBEsol single point, with a search for lower electronic states, in the DFT code, 2 runs (108 atoms): 428 to 451 s each on 8 vCPUs (AMD EPYC).", "RPBE stresses of the perfect crystal, for its lattice, in the DFT code (1 atoms): 5 s on 16 vCPUs (AMD EPYC).", "RPBE single point, with a search for lower electronic states, in the DFT code, 2 runs (108 atoms): 426 to 662 s each on 8 vCPUs (AMD EPYC).", "r²SCAN relaxation, 12 runs (184 to 185 atoms): 184 to 592 s each on 16 vCPUs (AMD EPYC, Intel Xeon, Intel Xeon 6975P-C).", "PBEsol single point, with a search for lower electronic states, in the DFT code, 6 runs (184 to 185 atoms): 29 to 39 s each on one H100.", "RPBE single point, with a search for lower electronic states, in the DFT code, 6 runs (184 to 185 atoms): 28 to 42 s each on one H100.", "r²SCAN relaxation, 7 runs (184 to 185 atoms): 15 to 20 s each on one H100.", "r²SCAN single point, with a search for lower electronic states, in the DFT code (184 atoms): 1,166 s on 32 vCPUs (AMD EPYC).", "r²SCAN single point, with a search for lower electronic states, in the DFT code, 3 runs (184 to 185 atoms): 74 to 114 s each on one H100."]}